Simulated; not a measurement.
{"formula": "LaBiO2S", "space_group": "P3m1", "property": "Raman spectrum", "method": {"name": "harmonic modes at Γ, from force constants, Born charges and Raman tensors by perturbation theory in r²SCAN, with Placzek's formula for a powder's areas at 532 nm and 300 K, off resonance", "program": "The DFT code, with our own scripts for the modes, their symmetries and their areas", "known_error": "In our tests on 40 insulators, half of 110 measured Raman lines were met within 1.4%, and nine in ten within 7%; the line of largest area was the one that is measured strongest in 8 of 10 crystals (whose spectra we took from memory), and no efficiency was set against a measured one."}, "notes": ["Strongest means of largest area. Widths aren't calculated, and a narrow line may stand taller.", "Only a few kinds of bond are examined in naming a mode's motion, so it may also stretch others.", "The vibrations are calculated without spin–orbit coupling, which can shift them with such heavy atoms.", "Stability away from Γ wasn't calculated.", "The remaining notes are on the crystal's structure and ground state.", "Without spin–orbit coupling, the gap in r²SCAN of a compound of Pb, Bi or Po can be far wider than the real one, as it is in PbTe and Bi₂Te₃.", "With spin–orbit coupling a gap in r²SCAN is usually too narrow, so it needn't be nearer the real one than the gap without."], "structure": {"cell": {"a": 4.018, "c": 6.871}, "sites": [["La", "1a", 0, 0, 0], ["Bi", "1b", "1/3", "2/3", 0.4392], ["O", "1a", 0, 0, 0.3504], ["O", "1b", "1/3", "2/3", 0.1002], ["S", "1c", "2/3", "1/3", 0.7193]], "relaxed_in": "r²SCAN", "starting_structure": "a calculated one from the Open Quantum Materials Database"}, "values": {"lines_allowed_by_symmetry": 8, "strongest_line_cm-1": 71, "strongest_line_percent_of_area": 47, "strongest_line_efficiency_1e-9_per_cm_per_sr": 1200, "total_efficiency_1e-9_per_cm_per_sr": 2500, "lines": [{"frequency_cm-1": 71, "symmetry": "E", "area_percent_of_strongest": 100, "kinetic_energy_and_motion": "Bi 48%, La 43%"}, {"frequency_cm-1": 156, "symmetry": "A1", "area_percent_of_strongest": 26, "kinetic_energy_and_motion": "S 39%, Bi 39%"}, {"frequency_cm-1": 165, "symmetry": "E", "area_percent_of_strongest": 16, "kinetic_energy_and_motion": "S 69%, La 20%"}, {"frequency_cm-1": 193, "symmetry": "A1", "area_percent_of_strongest": 3, "kinetic_energy_and_motion": "La 56%, S 30%"}, {"frequency_cm-1": 267, "symmetry": "E", "area_percent_of_strongest": 18, "kinetic_energy_and_motion": "O 81%, S 17%; stretches Bi–O"}, {"frequency_cm-1": 345, "symmetry": "E", "area_percent_of_strongest": 15, "kinetic_energy_and_motion": "O 97%; stretches La–O"}, {"frequency_cm-1": 370, "symmetry": "A1", "area_percent_of_strongest": 24, "kinetic_energy_and_motion": "O 91%; stretches Bi–O"}, {"frequency_cm-1": 403, "symmetry": "A1", "area_percent_of_strongest": 8, "kinetic_energy_and_motion": "O 84%; stretches La–O"}], "optical_modes_by_where_symmetry_allows_them": {"Raman and infrared": "4A1 + 4E"}, "mean_electronic_permittivity": 6.59}, "ground_state": {"method": "r²SCAN", "program": "dft", "energy_above_hull_meV_per_atom": 55, "magnetic_order": "none"}, "notes_on_the_results": {"notes": ["For the three strongest lines, the sites with at least 15% of the kinetic energy are: Bi (48%) and La (43%) in the E line at 71 cm⁻¹; S (39%) and Bi (39%) in the A1 line at 156 cm⁻¹; O2 (77%) in the A1 line at 370 cm⁻¹. An element's sites are numbered in the structure's order.", "Polar modes are given at their transverse frequencies, with only the Raman area that is scattered within about 15 cm⁻¹ of those. Their longitudinal and oblique waves scatter at other frequencies, up to 506 cm⁻¹, and are left out of the lines, the total and the shares."]}, "run_times": {"this_property": ["r²SCAN DFPT Γ-point phonons, permittivity and Born charges with their ground state (5 atoms, 144 k-points, further k-points of its own for the field's response): 45 s on 4 vCPUs (Intel Xeon).", "r²SCAN DFPT Raman tensors and χ⁽²⁾ with their ground state (5 atoms, 48 k-points, 405-point k-mesh for the density and further k-points of its own for the field's response): 59 s on 16 vCPUs (Intel Xeon).", "Together these used 19 vCPU-minutes."]}}